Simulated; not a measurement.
{"formula": "Ba2BiSb2", "space_group": "Immm", "property": "surface energy and work function", "of": {"face": "(1 0 1)", "terminations": ["Bi, with Ba at 0.95 Å beneath it as cut", "Ba, with 2 Sb at 1.21 Å beneath it as cut"]}, "method": {"name": "r²SCAN+rVV10 on a slab", "program": "dft", "known_error": "In our r²SCAN tests, work functions were 0.2 eV too low on average and up to 0.7 (37 faces of 16 crystals), and five elements' mean surface energies within 21% of measurement; compounds' are untested."}, "notes": ["The surface stress is rough: in our test on one face of a metal, it went from 0.8 to 1.9 N/m with the mesh and the thickness.", "The cut breaks 9.4 Ba–Sb (3.60 Å), 4.7 Ba–Bi (3.69 Å) and 4.7 Bi–Sb (3.30 Å) bonds per nm², for the two new faces together.", "The slab's two sides differ, so its energy and stress are their means, and any pair of numbers is in the order of the terminations.", "The slab is bare and stoichiometric. A learned potential (PET-OMat) chose its cut and starting positions, from which r²SCAN+rVV10 relaxed it, with its middle held. A reconstruction may have been missed, and no other thickness was tried.", "The values leave out spin–orbit coupling."], "caution": "Some of these results are doubtful; see the notes after them.", "structure": {"cell": {"a": 4.771, "b": 7.622, "c": 10.057}, "sites": [["Ba", "4i", 0, 0, 0.2796], ["Bi", "2b", 0, 0.5, 0.5], ["Sb", "4g", 0, 0.2982, 0]], "relaxed_in": "r²SCAN+rVV10", "starting_structure": "a measured one from the Crystallography Open Database", "slab": {"atoms": 20, "thickness_A": 17.2, "surface_cell": {"a": 6.75, "b": 6.75, "gamma": 111.2}}}, "values": {"mean_surface_energy_J_per_m2": 0.55, "work_function_eV": [3.2, 2.43], "mean_tensile_surface_stress_averaged_over_directions_N_per_m": 0.3, "outer_atoms_move_out_from_slab_middle_A": [{"Bi": -0.26}, {"Ba": -0.21}]}, "ground_state": {"method": "r²SCAN+rVV10", "program": "dft", "energy_above_hull_meV_per_atom": 0, "magnetic_order": "none"}, "notes_on_the_results": {"notes": ["Another cut of this face, which the learned potential puts about as low or lower, wasn't calculated to the end or failed a check."]}, "run_times": {"this_property": ["The learned potential PET-OMat, first guess at the structure, which DFT may not use (5 atoms): 12 s on 4 vCPUs (AMD EPYC).", "The learned potential PET-OMat, screening and relaxations of candidate slabs, 4 runs (at most 112 atoms): from 27 s (1 face) to 1.9 min (12 faces) on 16 vCPUs, summing to 3.6 min.", "r²SCAN+rVV10 relaxation in a fixed cell, 6 runs (cell with vacuum): from 27 s (15 atoms, 64 k-points, 5 steps) to 2.2 min (40 atoms, 18 k-points, 10 steps) on 16 vCPUs (AMD EPYC), summing to 7.9 min.", "r²SCAN+rVV10 single point, 12 runs: from 17 s (5 atoms, 1,296 k-points) to 1.9 min (40 atoms, 45 k-points, cell with vacuum) on 16 vCPUs (AMD EPYC), summing to 11 min.", "Together these used 6.1 vCPU-hours.", "These runs were for 6 cuts of its faces together."]}}